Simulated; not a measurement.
{"formula": "Cs2CuBr2Cl2", "space_group": "Cmce", "property": "band gap", "method": {"name": "HSE06, without phonons or spin–orbit coupling", "program": "dft", "known_error": "In our tests on 44 magnetic insulators of 3d metals, HSE06 missed the measured gap, mostly an edge of absorption, by 0.7 eV on average, and was usually too wide."}, "notes": ["The least direct gap is taken within one spin.", "HSE06's band edges were sought on its k-mesh, at points where the ground state's bands lie at or near their edges, and where its own levels pointed to a narrower gap. So a place that symmetry doesn't fix is usually taken from those bands, and is only rough.", "Coordinates of k are in the reciprocal axes of the conventional cell.", "The remaining notes are on the crystal's structure and ground state.", "r²SCAN+rVV10 can choose the wrong magnetic order, or give one to a crystal that really has none."], "caution": "The crystal's structure or ground state is in some doubt; see the notes after the results.", "values": {"band_gap_eV": 2.49, "gap_type": "between opposite spins", "valence_top_at": "near k = (0.67, 0, 0)", "conduction_bottom_at": "near k = (0, 0.59, 0)", "least_direct_gap_eV": 2.74, "least_direct_gap_at": "near k = (0, 0.53, 0)", "sizes_of_the_largest_moments_within_atomic_spheres_μB": {"Cu": 0.62}}, "structure": {"cell": {"a": 16.803, "b": 7.388, "c": 7.388}, "sites": [["Cs", "8d", 0.364, 0, 0], ["Cu", "4a", 0, 0, 0], ["Br", "8d", 0.1493, 0, 0], ["Cl", "8f", 0, 0.2161, 0.2161]], "relaxed_in": "r²SCAN+rVV10", "starting_structure": "a calculated one, made by putting other elements into a structure from the Materials Project or the Crystallography Open Database and relaxing it with the learned potential PET-OMat"}, "ground_state": {"method": "r²SCAN+rVV10", "program": "dft", "energy_above_hull_meV_per_atom": 0, "band_gap_eV": 0.93, "magnetic_order": "ferromagnetic", "kind_of_order_is_decided_in_this_method": false}, "notes_on_the_results": {"notes": ["The valence top is in the majority spin, and the conduction bottom in the other.", "The remaining notes are on the crystal's structure and ground state.", "The magnetic order is undecided, since the lowest states are too close to rank with confidence."]}, "run_times": {"this_property": ["HSE06 single point with band energies (14 atoms, 3×3×3 k-mesh, bands at 10 k-points, spin-polarised): 41 s on 16 vCPUs (AMD EPYC)."]}}